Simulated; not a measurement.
{"material": "amorphous SiO₂/largely crystalline HfO₂ with an oxide layer of 50% Dy and 50% La", "family": "dipole layers between amorphous silica and largely crystalline hafnia", "design": {"dopant": "La", "codopant": "Dy", "share": 50}, "added_cations_1e14_per_cm2": {"Dy": 3.63, "La": 3.63}, "method": "Learned potentials made this structure. NEP89 quenched the two films, and PET-MAD relaxed them, and then, with every mass set to 25 u, melted the middle of the stack at 5000 K, held it at 3200 K for 4.5 ps, cooled it to 1400 K in 9 ps and then to 100 K, and relaxed it. r²SCAN in our DFT code at 500 eV (PAW, Γ point, dipole correction) then relaxed it for up to 12 steps, towards 0.12 eV/Å. Atoms tagged 0 stayed where the potentials put them, and those tagged 2 moved as one body. The undoped stacks' and crystalline oxides' values were calculated beforehand in our DFT code, with the same PAW files. A threshold shift is the vacuum step of a blank, which is the same stack with a layer of HfO₂, less this stack's. The learned potential is poor for open 4f shells, so it melted Y in place of Dy, and only the DFT relaxation tells the two apart. There Dy is trivalent, with its 4f electrons held in the core, so their levels are left out of the gap.", "check_against_measurements": "This method missed its check: for six elements, differences between mean shifts were 0.32 V off, where 0.25 was allowed and predicting no change gives 0.44. That supports a large change's direction, and not its size. The other quantities are unchecked. Measured with Dy alone, in other stacks: about −0.25 V from a 1 nm cap, of which an unknown share reached the interface (Van Elshocht et al., Journal of Vacuum Science and Technology B 27, 209, 2009).", "limits": "There is no silicon channel, gate metal or fixed charge, and the layer was put at the interface by hand. The potentials have no explicit long-range electrostatics. PET-MAD's energies favour large dipoles more than r²SCAN's do, so it probably exaggerates differences between layers. The slab's free faces can set its gap. The melt's height is fixed by an assumed volume for each oxide, which the added thickness mostly repeats.", "note": "This is one small glass. Its step scatters from glass to glass by 0.6 to 1.2 V, depending on the layer, so only the mean of many is a prediction. A state's shares are as our DFT code divides it among the atoms, and another division would give other shares.", "caution": "Some of these results are doubtful; see the notes after them.", "zero_of_the_shifts": "The blank only adds HfO₂ to HfO₂, which should shift nothing, yet its vacuum step lies 0.26 ± 0.05 V from that of the stack with no layer, for an unknown cause. So the zero of these shifts is unsure by about that much, and those from the blank were mostly more negative than the measured ones.", "threshold_shift_of_all_cells_V": {"mean": -0.479, "standard_error": 0.073, "cells": 128, "mean_from_the_stack_with_no_layer": -0.215}, "r2SCAN": {"vacuum_step_hafnia_less_silica_eV": -0.097, "slab_gap_eV": 3.856, "highest_filled_state_shares": {"O": 0.94, "Si": 0.0, "Hf": 0.05, "Dy": 0.0, "La": 0.01}, "lowest_empty_state_shares": {"O": 0.63, "Si": 0.35, "Hf": 0.0, "Dy": 0.02, "La": 0.0}, "threshold_shift_V": -0.699, "largest_force_left_eV_per_angstrom": 0.089, "dopants": {"Dy": {"effective_coordination_number": 5.48, "oxygen_bond_angstrom": 2.306, "share_of_its_oxygens_on_Si": 0.5, "share_of_its_oxygens_on_Hf": 0.58}, "La": {"effective_coordination_number": 5.32, "oxygen_bond_angstrom": 2.437, "share_of_its_oxygens_on_Si": 0.57, "share_of_its_oxygens_on_Hf": 0.52}}, "Si_O_Si_bridges": 37, "oxygens_on_one_Si": 21, "O_O_bonds": 0}, "structure_from_the_learned_potentials": {"cell_angstrom": [10.5, 10.5, 29.0], "elements": "O Si O O Si O O O Si O O O Si Si O O Si O O Si Si Si O O O O O O O Si Si O O Si O Si Si O Si O O O O O O O Si O O Si O Si O Si O Si O O O Si O O O Si O O Si Si O O O O O O Hf O O Hf O Hf O Hf O O Hf O O O O O O Hf O O Hf Hf O O Hf O Hf O O O O O O Hf Hf Hf O Hf O Hf Hf O Hf O O O O Hf O O O Hf Hf O O Hf O O O Hf O O Hf O O O Hf O O O O O Dy O Dy O La Dy O O La La Dy O O O La O O O", "tags": "11101001111001111000000001101101110011010000100011111010011010010000101122212222121121212211212111112211211111222112112211221221122212111222122111111111111111111111", "positions_angstrom": [[1.999, 9.435, 10.517], [8.98, 2.636, 16.858], [6.022, 6.243, 8.972], [5.727, 4.44, 7.185], [2.678, 8.009, 10.817], [9.86, 3.636, 5.785], [4.069, 10.345, 7.524], [8.895, 9.15, 10.571], [1.983, 0.542, 10.62], [6.973, 3.936, 9.598], [4.083, 7.835, 9.981], [3.89, 1.062, 5.181], [5.192, 7.603, 5.969], [5.651, 1.672, 11.05], [1.056, 4.502, 9.725], [3.325, 5.622, 8.827], [1.705, 5.788, 9.064], [2.062, 2.992, 5.534], [9.553, 6.292, 5.943], [6.739, 4.906, 8.342], [4.602, 10.347, 5.978], [10.162, 10.208, 6.411], [0.714, 2.523, 7.721], [4.682, 3.587, 5.097], [3.867, 2.398, 7.44], [10.088, 8.995, 13.557], [7.282, 1.939, 11.179], [0.279, 1.008, 5.614], [8.927, 2.262, 9.078], [8.766, 8.905, 9.071], [3.622, 2.554, 5.82], [2.159, 5.44, 13.474], [5.443, 0.307, 11.928], [1.515, 1.454, 13.536], [6.201, 0.14, 6.146], [4.479, 6.776, 8.813], [2.974, 6.808, 13.716], [0.578, 1.231, 10.124], [4.22, 1.172, 8.466], [3.042, 1.122, 9.57], [7.399, 4.626, 5.209], [4.439, 8.884, 5.271], [8.222, 4.952, 7.656], [5.248, 6.187, 5.174], [5.511, 1.366, 9.416], [1.017, 6.368, 7.65], [5.783, 4.693, 5.592], [9.318, 7.638, 8.279], [4.468, 6.439, 14.254], [7.942, 5.711, 13.836], [2.251, 2.854, 13.884], [5.898, 0.203, 13.523], [2.251, 0.939, 12.142], [8.778, 4.847, 6.109], [6.005, 9.062, 13.71], [7.301, 9.563, 6.648], [8.658, 9.953, 5.87], [9.051, 3.686, 11.394], [2.96, 7.771, 12.393], [10.303, 7.266, 7.034], [4.841, 2.863, 11.739], [10.142, 0.188, 7.965], [4.367, 7.405, 7.339], [8.117, 3.016, 10.285], [7.586, 9.566, 8.251], [0.325, 8.695, 6.38], [10.347, 1.604, 8.732], [0.586, 2.57, 6.106], [0.042, 1.932, 13.011], [6.732, 8.081, 6.246], [2.263, 7.603, 14.969], [1.595, 6.94, 10.252], [8.781, 9.491, 21.889], [5.282, 6.768, 22.088], [1.783, 8.242, 23.474], [8.486, 6.816, 18.244], [3.524, 1.846, 23.898], [0.029, 0.406, 22.368], [5.275, 4.238, 21.891], [0.029, 5.654, 22.374], [10.239, 7.16, 15.791], [5.284, 8.241, 23.478], [3.744, 5.907, 20.191], [1.816, 0.975, 18.012], [7.03, 0.404, 22.375], [5.387, 0.562, 18.078], [7.028, 1.844, 23.903], [2.284, 5.803, 17.4], [0.032, 9.537, 23.841], [1.78, 6.767, 22.086], [7.487, 0.598, 13.567], [0.157, 10.151, 18.349], [1.779, 1.518, 22.082], [0.314, 0.509, 20.209], [8.776, 2.99, 23.479], [8.628, 8.012, 16.72], [3.636, 0.638, 20.3], [9.679, 2.824, 15.426], [7.522, 0.892, 18.402], [7.59, 2.718, 19.483], [1.776, 2.99, 23.475], [7.035, 9.537, 23.851], [0.238, 3.228, 19.786], [4.278, 9.074, 16.0], [3.532, 7.098, 23.898], [6.483, 8.226, 19.75], [4.957, 1.101, 14.487], [5.48, 6.468, 19.319], [0.685, 9.001, 15.104], [3.209, 7.746, 16.972], [0.028, 1.843, 23.899], [3.53, 5.655, 22.373], [8.781, 6.768, 22.087], [1.728, 1.93, 19.773], [3.817, 4.436, 17.701], [8.779, 1.521, 22.085], [5.798, 7.811, 15.263], [6.67, 0.476, 20.262], [3.534, 9.54, 23.849], [0.033, 7.095, 23.902], [5.54, 4.481, 18.68], [8.568, 7.776, 19.948], [5.287, 9.488, 21.893], [5.28, 1.517, 22.089], [7.237, 5.789, 20.284], [8.783, 8.241, 23.475], [7.029, 5.653, 22.376], [10.173, 5.883, 20.252], [3.91, 8.257, 18.907], [3.529, 0.404, 22.372], [7.02, 4.286, 23.852], [1.786, 9.489, 21.888], [9.854, 9.651, 16.427], [5.276, 2.992, 23.477], [9.511, 1.424, 17.863], [3.309, 3.152, 19.131], [5.061, 9.778, 19.684], [8.77, 4.24, 21.894], [7.034, 7.094, 23.903], [1.776, 4.239, 21.892], [9.047, 4.183, 19.639], [0.022, 4.286, 23.848], [3.525, 4.289, 23.849], [1.609, 8.802, 17.437], [9.304, 4.094, 17.58], [8.499, 9.565, 18.605], [8.211, 8.948, 12.663], [10.462, 8.45, 19.565], [5.391, 2.737, 20.038], [7.77, 6.85, 12.717], [0.762, 4.132, 11.96], [3.783, 0.854, 16.404], [3.942, 3.157, 16.239], [7.433, 2.145, 16.754], [4.492, 3.675, 13.86], [1.636, 6.968, 19.604], [8.499, 2.601, 13.515], [6.933, 8.918, 16.384], [4.922, 6.508, 17.212], [9.476, 5.053, 13.823], [0.377, 5.029, 15.695], [7.556, 6.618, 15.246], [1.711, 0.326, 14.725], [6.99, 4.362, 13.807]]}, "structure_after_r2SCAN": {"cell_angstrom": [10.5, 10.5, 29.0], "elements": "O Si O O Si O O O Si O O O Si Si O O Si O O Si Si Si O O O O O O O Si Si O O Si O Si Si O Si O O O O O O O Si O O Si O Si O Si O Si O O O Si O O O Si O O Si Si O O O O O O Hf O O Hf O Hf O Hf O O Hf O O O O O O Hf O O Hf Hf O O Hf O Hf O O O O O O Hf Hf Hf O Hf O Hf Hf O Hf O O O O Hf O O O Hf Hf O O Hf O O O Hf O O Hf O O O Hf O O O O O Dy O Dy O La Dy O O La La Dy O O O La O O O", "tags": "11101001111001111000000001101101110011010000100011111010011010010000101122212222121121212211212111112211211111222112112211221221122212111222122111111111111111111111", "positions_angstrom": [[1.947, 9.412, 10.321], [9.052, 2.654, 16.643], [6.024, 6.246, 8.963], [5.727, 4.44, 7.185], [2.649, 8.027, 10.739], [9.86, 3.636, 5.785], [4.069, 10.345, 7.524], [8.982, 9.246, 10.522], [1.979, 0.503, 10.569], [6.97, 3.928, 9.583], [4.08, 7.844, 9.957], [3.89, 1.062, 5.181], [5.192, 7.603, 5.969], [5.68, 1.648, 10.96], [1.059, 4.465, 9.651], [3.338, 5.611, 8.81], [1.718, 5.765, 9.04], [2.062, 2.992, 5.534], [9.553, 6.292, 5.943], [6.739, 4.906, 8.342], [4.602, 10.347, 5.978], [10.162, 10.208, 6.411], [0.714, 2.523, 7.721], [4.682, 3.587, 5.097], [3.867, 2.398, 7.44], [10.202, 9.022, 13.362], [7.304, 1.905, 11.118], [0.279, 1.008, 5.614], [8.916, 2.256, 9.026], [8.808, 8.945, 9.041], [3.622, 2.554, 5.82], [2.239, 5.449, 13.284], [5.46, 0.279, 11.805], [1.539, 1.436, 13.43], [6.201, 0.14, 6.146], [4.479, 6.776, 8.813], [3.017, 6.826, 13.564], [0.591, 1.237, 10.105], [4.22, 1.172, 8.466], [3.068, 1.139, 9.582], [7.399, 4.626, 5.209], [4.439, 8.884, 5.271], [8.222, 4.952, 7.656], [5.248, 6.187, 5.174], [5.559, 1.355, 9.329], [1.017, 6.368, 7.65], [5.783, 4.693, 5.592], [9.318, 7.638, 8.279], [4.521, 6.457, 14.05], [7.999, 5.725, 13.65], [2.284, 2.855, 13.67], [5.931, 0.175, 13.393], [2.27, 0.769, 12.105], [8.778, 4.847, 6.109], [6.034, 9.036, 13.56], [7.301, 9.563, 6.648], [8.658, 9.953, 5.87], [9.062, 3.662, 11.343], [2.927, 7.876, 12.318], [10.303, 7.266, 7.034], [4.858, 2.851, 11.602], [10.142, 0.188, 7.965], [4.367, 7.405, 7.339], [8.121, 3.003, 10.248], [7.586, 9.566, 8.251], [0.325, 8.695, 6.38], [10.347, 1.604, 8.732], [0.586, 2.57, 6.106], [0.067, 1.878, 12.89], [6.732, 8.081, 6.246], [2.286, 7.557, 14.836], [1.601, 6.896, 10.236], [8.815, 9.493, 21.635], [5.316, 6.77, 21.834], [1.816, 8.245, 23.22], [8.532, 6.842, 18.019], [3.558, 1.849, 23.644], [0.062, 0.408, 22.114], [5.309, 4.241, 21.638], [0.062, 5.657, 22.121], [10.26, 7.21, 15.606], [5.318, 8.244, 23.225], [3.761, 5.898, 19.951], [1.834, 1.014, 17.802], [7.064, 0.406, 22.121], [5.415, 0.587, 17.832], [7.062, 1.846, 23.649], [2.306, 5.82, 17.217], [0.066, 9.54, 23.587], [1.814, 6.77, 21.832], [7.52, 0.565, 13.459], [0.192, 10.184, 18.135], [1.812, 1.521, 21.828], [0.34, 0.545, 19.981], [8.81, 2.993, 23.225], [8.65, 8.075, 16.53], [3.687, 0.656, 20.051], [9.83, 2.829, 15.253], [7.544, 0.898, 18.127], [7.601, 2.743, 19.196], [1.81, 2.992, 23.221], [7.069, 9.54, 23.597], [0.248, 3.254, 19.531], [4.276, 9.09, 15.804], [3.565, 7.1, 23.644], [6.526, 8.235, 19.515], [4.985, 1.09, 14.331], [5.51, 6.481, 19.113], [0.738, 9.005, 14.941], [3.23, 7.767, 16.79], [0.062, 1.846, 23.645], [3.564, 5.657, 22.119], [8.815, 6.771, 21.833], [1.746, 1.97, 19.562], [3.845, 4.46, 17.506], [8.812, 1.523, 21.832], [5.818, 7.814, 15.127], [6.713, 0.499, 20.0], [3.568, 9.543, 23.596], [0.067, 7.098, 23.648], [5.567, 4.503, 18.464], [8.608, 7.792, 19.731], [5.321, 9.491, 21.639], [5.314, 1.519, 21.835], [7.279, 5.788, 20.04], [8.817, 8.244, 23.222], [7.063, 5.656, 22.122], [10.204, 5.902, 20.009], [3.954, 8.253, 18.718], [3.563, 0.407, 22.118], [7.053, 4.289, 23.599], [1.82, 9.492, 21.634], [9.885, 9.706, 16.202], [5.31, 2.994, 23.224], [9.543, 1.445, 17.653], [3.341, 3.156, 18.906], [5.108, 9.793, 19.438], [8.804, 4.243, 21.641], [7.067, 7.096, 23.65], [1.81, 4.241, 21.638], [9.05, 4.214, 19.4], [0.055, 4.288, 23.595], [3.559, 4.292, 23.596], [1.639, 8.834, 17.254], [9.321, 4.126, 17.346], [8.532, 9.58, 18.368], [8.275, 8.941, 12.569], [10.483, 8.497, 19.365], [5.417, 2.703, 19.789], [7.874, 6.835, 12.495], [0.783, 4.123, 11.899], [3.743, 0.869, 16.201], [3.962, 3.184, 16.043], [7.52, 2.151, 16.442], [4.546, 3.701, 13.704], [1.667, 7.038, 19.402], [8.534, 2.563, 13.441], [6.939, 8.963, 16.213], [4.955, 6.544, 16.985], [9.532, 5.073, 13.687], [0.425, 5.071, 15.565], [7.596, 6.667, 15.03], [1.764, 0.368, 14.668], [7.051, 4.373, 13.64]]}, "notes_on_the_results": {"known_limit": "Where our DFT code holds a lanthanide's 4f shell in the core, it uses pslibrary's PAW files with an added f projector. That projector was set by agreement with VASP, so a repeat in VASP isn't wholly independent. "}, "run_times": ["melt and quench of 2 cells with the learned potential PET-MAD, 64 runs (164 atoms): 2,774 to 5,912 s each on 4 vCPUs (AMD EPYC, Intel Xeon).", "r²SCAN relaxation in our DFT code, 128 runs (164 atoms): 111 to 2,070 s each on 16 vCPUs (AMD EPYC, Intel Xeon).", "HSE06 single point in our DFT code, 4 runs (164 atoms): 469 to 1,177 s each on 16 vCPUs (AMD EPYC, Intel Xeon)."]}